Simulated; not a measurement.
{"formula": "Ca5Mg", "space_group": "Cmmm", "property": "Bader charges", "method": {"name": "r²SCAN, with Bader's analysis of the density", "program": "our DFT code", "known_error": "In our tests on over 100 crystals, our DFT code's and VASP's mean charges of an element differed by 0.01 e in the median, and by about 0.3 e at most, in perchlorates, where our DFT code's match a calculation with all the electrons."}, "notes": ["Sites are numbered by element in the order of the structure's list, and are given only where an element's atoms differ by 0.05 e or more.", "A Bader charge is not an oxidation state: in a salt it's usually smaller, and in an alloy it also counts how the atoms share the space.", "Our own script averages the atoms' charges, and gives any maximum of the density on a bond between two like atoms of a non-metal or metalloid to those atoms.", "Electrons between the atoms, as in an electride, count as an atom's unless the density has a maximum there."], "caution": "The crystal's structure or ground state is in some doubt; see the notes after the results.", "values": {"mean_charges_e": {"Ca": 0.46, "Mg": -2.29}, "charges_of_unlike_sites_e": {"Ca1": -1.07, "Ca2": 0.94, "Ca3": 0.73}, "mean_basin_volumes_Å3": {"Ca": 32.8, "Mg": 69.2}}, "structure": {"cell": {"a": 5.343, "b": 15.989, "c": 5.455}, "sites": [["Ca", "2a", 0, 0, 0], ["Ca", "4i", 0, 0.3378, 0], ["Ca", "4j", 0, 0.1581, 0.5], ["Mg", "2c", 0.5, 0, 0.5]], "relaxed_in": "r²SCAN", "starting_structure": "a calculated one from the Alexandria database"}, "ground_state": {"method": "r²SCAN", "program": "our DFT code", "energy_above_hull_meV_per_atom": 35, "magnetic_order": "none"}, "notes_on_the_results": {"notes": ["The remaining notes are on the crystal's structure and ground state.", "The crystal's relaxation moved far from the starting structure."]}, "run_times": {"this_property": ["Our DFT code, r²SCAN single point with Bader charges (6 atoms, 400 k-points): 30 s on 4 vCPUs (Intel Xeon)."]}}